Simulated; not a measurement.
{"formula": "KPuO4", "space_group": "C2/c", "property": "band gap", "method": {"name": "HSE06, without phonons or spin–orbit coupling", "program": "dft", "known_error": "We have no test on such magnets, and in our tests on four magnetic dioxides of actinides HSE06 missed the measured gap by 0.3 eV on average."}, "notes": ["HSE06's band edges were sought on its k-mesh, at points where the ground state's bands lie at or near their edges, and where its own levels pointed to a narrower gap. So a place that symmetry doesn't fix is usually taken from those bands, and is only rough.", "Spin–orbit coupling, which is left out, splits a partly filled f shell, and may change this gap markedly.", "Coordinates of k are in the reciprocal axes of the conventional cell.", "The remaining notes are on the crystal's structure and ground state.", "A partly filled 5f shell has several states in r²SCAN, and a calculation can end in one that is up to 0.1 eV per atom above the lowest, with another gap and another ranking of the magnetic orders.", "r²SCAN puts the filled 5f levels of plutonium too high and the empty ones too low, so the real gap may be much wider than r²SCAN's, as it was by 1.5 to 2 eV in our tests of three dioxides.", "r²SCAN can choose the wrong magnetic order, or give one to a crystal that really has none."], "caution": "The crystal's structure or ground state is in some doubt; see the notes after the results.", "structure": {"cell": {"a": 12.403, "b": 5.4, "c": 5.97, "beta": 106.13}, "sites": [["K", "4e", 0, 0.2051, 0.25], ["Pu", "4c", 0.25, 0.25, 0], ["O", "8f", 0.112, 0.3844, 0.9301], ["O", "8f", 0.1934, -0.0143, 0.1601]], "relaxed_in": "r²SCAN", "starting_structure": "a calculated one from the Alexandria database"}, "values": {"band_gap_eV": 3.23, "gap_type": "indirect", "valence_top_at": "near k = (0.2, 0.33, 0.3)", "conduction_bottom_at": "zone-boundary point k = (0.5, 0.5, −0.5)", "least_direct_gap_eV": 3.29, "least_direct_gap_at": "near k = (0.2, 0.33, 0.3)", "band_gap_with_spin_orbit_eV": null}, "ground_state": {"method": "r²SCAN", "program": "dft", "energy_above_hull_meV_per_atom": 30, "band_gap_eV": 1.83, "band_gap_with_spin_orbit_eV": 1.22, "magnetic_order": "antiferromagnetic"}, "notes_on_the_results": {"notes": ["HSE06 with spin–orbit coupling isn't set up here for magnets. The change that the coupling makes in r²SCAN would leave a gap of 2.62 eV, but what it does to this partly filled shell there needn't hold in HSE06.", "The remaining notes are on the crystal's structure and ground state.", "The ground state's moments on plutonium are the spins alone, without the orbital moments that spin–orbit coupling brings. The real moments on plutonium, and their order, may be quite different, or they may vanish."]}, "run_times": {"this_property": ["HSE06 single point with band energies, 2 runs (12 atoms, 48 k-points, spin-polarised): 4.2 min (bands at 5 k-points) and 5.6 min (bands at 7 k-points) on 16 vCPUs (Intel Xeon).", "PBEsol+U single point, 2 runs (12 atoms, 15 k-points, spin-polarised): 11 to 17 s each on 4 vCPUs (Intel Xeon).", "PBEsol+U search for the lowest filling of the orbitals (12 atoms, 15 k-points, spin-polarised, light settings): 19 s on 4 vCPUs (Intel Xeon).", "Together these used 2.7 vCPU-hours."]}}